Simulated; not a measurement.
{"formula": "Sr3Mn2O8", "space_group": "R-3m", "property": "band gap and magnetic moments under pressure", "method": {"name": "r²SCAN+U (U = 1.7 eV on Mn), from cells of slightly less and more volume with the shape and atoms relaxed, at 0 K", "program": "dft", "known_error": "In our tests of r²SCAN on nine mostly stiff crystals without moments, the gap's dE/d ln V was on average 1.0 eV from the measured one and its dE/dP 7 meV per GPa, though a soft crystal's error per GPa can be many times that, and those tests say nothing of a magnet's slopes."}, "notes": ["The remaining notes are on the crystal's structure and ground state.", "In our tests on oxides, the gap in r²SCAN with a U missed measured ones by 0.5 eV on average, and was about as often too wide as too narrow.", "r²SCAN+U can choose the wrong magnetic order, or give one to a crystal that really has none."], "caution": "Some of these results are doubtful; see the notes after them.", "structure": {"cell": {"a": 5.523, "c": 20.246}, "sites": [["Sr", "3a", 0, 0, 0], ["Sr", "6c", 0, 0, 0.2044], ["Mn", "6c", 0, 0, 0.4062], ["O", "6c", 0, 0, 0.3238], ["O", "18h", 0.1661, 0.8339, 0.5651]], "relaxed_in": "r²SCAN+U (U = 1.7 eV on Mn)", "starting_structure": "a guess, made by putting other elements into another crystal's structure, and relaxing or resizing it with learned potentials"}, "values": {"gap_slope_with_pressure_meV_per_GPa": 3.9, "gap_slope_with_log_volume_eV": -0.35, "least_direct_gap_slope_with_log_volume_eV": -0.34, "log_moment_slope_with_log_volume": 0.14, "hydrostatic_bulk_modulus_GPa": 89.7}, "ground_state": {"method": "r²SCAN+U", "program": "dft", "energy_above_hull_meV_per_atom": 30, "band_gap_eV": 2.23, "magnetic_order": "antiferromagnetic"}, "notes_on_the_results": {"notes": ["With 2% less and more volume (steps of 0.02 in ln V), and the shape and atoms relaxed, in the same magnetic order, the pressure changes by +1.88 and −1.71 GPa, which is a bulk modulus of 89.7 GPa. Each 1% of volume changes a by 0.41% and c by 0.19%.", "The r²SCAN+U gap changes by +6 meV when squeezed and by −8 meV when stretched, so dE/d ln V is −0.35 eV and dE/dP is 3.9 meV per GPa.", "The gap stays direct, so the least direct gap has nearly the same slope.", "The integral of the spin density's size, which is 0.35 μB per atom, changes by −0.27% when squeezed and by +0.27% when stretched, so d ln m/d ln V is 0.14.", "A slope of under 1 eV in the volume is within the method's error, so even its sign is unsure."]}, "run_times": {"this_property": ["r²SCAN+U relaxation in a fixed cell, 7 runs (26 atoms, 120 k-points, spin-polarised): from 29 s (2 steps) to 65 s (5 steps) on 16 vCPUs (AMD EPYC), summing to 5.3 min.", "r²SCAN+U single point with band energies, 3 runs (26 atoms, 120 k-points, bands at 44 k-points, spin-polarised): 29 to 33 s each on 16 vCPUs (AMD EPYC), summing to 92 s.", "Together these used 1.8 vCPU-hours."]}}